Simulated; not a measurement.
{"formula": "AmOF", "space_group": "R-3m", "property": "effective masses", "method": {"name": "r²SCAN without spin–orbit coupling or phonons, as the bare bands' conductivity masses, averaged over each edge's carriers at 300 K", "program": "The DFT code and BoltzTraP2 26.3.1"}, "notes": ["A carrier's mass is the harmonic mean over directions.", "The distance to the next band is the least at one k-point, among the states within 0.1 eV of the edge.", "The moments are held in their order, which a real crystal may have lost at 300 K. Another order, even of nearly the same energy, can halve or double a heavy mass.", "Values are capped at 50 mₑ. A heavier mass is only rough, and the interpolation's noise can make it far too light.", "In reality an actinide's 5f bands are much changed by spin–orbit coupling and by correlation, which are left out, so the figures for any edge that is made of them are only a rough guide.", "Coordinates of k are in the reciprocal axes of the conventional cell.", "The remaining notes are on the crystal's structure and ground state.", "Nearly all the compounds of Am from which the hull is built are copies of like elements' compounds, so a missing competing phase is likelier than usual.", "A partly filled 5f shell has several states in r²SCAN, and a calculation can end in one that is up to 0.1 eV per atom above the lowest, with another gap and another ranking of the magnetic orders. In our tests against measurement, r²SCAN bound trivalent americium too weakly, by about 0.8 eV for each Am atom, and tetravalent by 0.4. So it can make americium divalent where it really isn't.", "The ground state's moments on americium are the spins alone, without the orbital moments that spin–orbit coupling brings. In trivalent americium, the usual kind, the orbital moment cancels the spin, so americium may really have no moment.", "r²SCAN puts the filled 5f levels of americium too high and the empty ones too low, so the real gap may be much wider than r²SCAN's, as it was by 1.5 to 2 eV in our tests of three dioxides.", "The ground state's two gaps alone don't show whether spin–orbit coupling has inverted the bands.", "With spin–orbit coupling a gap in r²SCAN is usually too narrow, unless the bands are inverted, so it needn't be nearer the real one than the gap without.", "r²SCAN can choose the wrong magnetic order, or give one to a crystal that really has none."], "caution": "Some of these results are doubtful; see the notes after them.", "structure": {"cell": {"a": 3.95, "c": 19.601}, "sites": [["Am", "6c", 0, 0, 0.2415], ["O", "6c", 0, 0, 0.1231], ["F", "6c", 0, 0, 0.3705]], "relaxed_in": "r²SCAN", "starting_structure": "a guess, made by putting other elements into another crystal's structure, with its cell estimated from like compounds, by learned potentials and a fit to DFT's volumes"}, "values": {"electron_mass_mₑ": 12, "electron_masses_by_direction_mₑ": {"in the ab plane": 7.7, "along c": "over 50"}, "electron_density_of_states_mass_mₑ": 13, "effective_density_of_conduction_states_at_300_K_per_cm3": 1.1e+21, "conduction_bottom_at": "zone-boundary point k = (0, 0, 1.5)", "distance_to_the_next_conduction_band_of_its_spin_eV": 2.11, "hole_mass_mₑ": 14, "hole_masses_by_direction_mₑ": {"in the ab plane": 9.1, "along c": "over 50"}, "hole_density_of_states_mass_mₑ": 21, "effective_density_of_valence_states_at_300_K_per_cm3": 2.4e+21, "valence_top_at": "Γ", "distance_to_the_next_valence_band_of_its_spin_eV": 0.0}, "ground_state": {"method": "r²SCAN", "program": "dft", "energy_above_hull_meV_per_atom": 0, "magnetic_order": "antiferromagnetic"}, "notes_on_the_results": {"notes": ["The conduction band comes within 0.02 eV of its bottom at Γ too.", "Electrons, whose edge lies at the zone-boundary point k = (0, 0, 1.5): 7.73 mₑ in the ab plane and 550 along c, with a harmonic mean of 11.5. Their band comes within 0.02 eV of that edge at Γ, where the gap counts as direct. Their density-of-states mass, with all bands and valleys, is 12.7 mₑ. At the edge's own wavevector, the next band of its spin lies 2.69 eV higher. Among the states within 0.1 eV of the edge, that vertical distance falls to about 2.11 eV.", "Holes, whose edge lies at Γ: 9.12 mₑ in the ab plane and 1600 along c, with a harmonic mean of 13.6. Their density-of-states mass, with all bands and valleys, is 21.1 mₑ. Two bands of one spin meet at the edge, to within 5 meV.", "The gap of these bands, 0.75 eV, is well under HSE06's, 3.52, so their edges may be other states than the real ones, or have other shapes."], "on_the_method": {"known_error": "We have no test on magnets or on bands as narrow as its electrons' and holes', whose masses depend strongly on the functional, and whose real carriers often hop as small polarons."}}, "run_times": {"this_property": ["r²SCAN single point with band energies, 2 runs (6 atoms, 500 k-points, spin-polarised): 2.2 min (bands at 58 k-points) and 2.6 min (bands at 88 k-points) on 4 vCPUs (Intel Xeon).", "r²SCAN single point with band energies, 2 runs (6 atoms, 500 k-points, bands at 320 k-points, spin-polarised): 19 to 29 s each on 16 vCPUs (AMD EPYC).", "BoltzTraP2, band interpolation and Boltzmann transport (6 atoms, 8 bands, 118 irreducible k-points): 9 s on 4 vCPUs (AMD EPYC).", "Together these used 33 vCPU-minutes."]}}